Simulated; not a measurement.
{"formula": "RaPdCl6", "space_group": "R-3m", "property": "band gap", "method": {"name": "HSE06, without phonons or spin–orbit coupling, but for the values that name the coupling", "program": "dft", "known_error": "We have no test on such crystals, and in our tests on nine compounds of Pd, Pt or Ir without moments, none an oxide, fluoride or chloride, HSE06 missed the measured gap by 0.3 eV on average, either way."}, "notes": ["The change that spin–orbit coupling makes to the gap is from HSE06 made self-consistent with it.", "The remaining notes are on the crystal's structure and ground state.", "Nearly all the compounds of Ra from which the hull is built are copies of like elements' compounds, so a missing competing phase is likelier than usual."], "structure": {"cell": {"a": 9.349, "c": 8.145}, "sites": [["Ra", "3a", 0, 0, 0], ["Pd", "3b", 0, 0, 0.5], ["Cl", "18h", 0.1161, 0.8839, 0.6686]], "relaxed_in": "r²SCAN+rVV10", "starting_structure": "a guess, made by putting other elements into another crystal's structure, with its cell estimated from like compounds, by learned potentials and a fit to DFT's volumes"}, "values": {"band_gap_eV": 1.79, "gap_type": "direct", "valence_top_at": "Γ", "conduction_bottom_at": "Γ", "least_direct_gap_eV": 1.79, "band_gap_with_spin_orbit_eV": 1.78, "least_direct_gap_with_spin_orbit_eV": 1.78}, "ground_state": {"method": "r²SCAN+rVV10", "program": "dft", "energy_above_hull_meV_per_atom": 0, "band_gap_eV": 0.87, "band_gap_with_spin_orbit_eV": 0.86, "magnetic_order": "none"}, "run_times": {"this_property": ["HSE06 single point with band energies (8 atoms, 100 k-points, bands at 3 k-points): 28 s on 16 vCPUs (Intel Xeon).", "HSE06 single point (8 atoms, 3×3×3 k-mesh): 18 s on 16 vCPUs (Intel Xeon).", "HSE06+SOC single point (8 atoms, 3×3×3 k-mesh): 4.0 min on 16 vCPUs (Intel Xeon).", "Together these used 77 vCPU-minutes."]}}